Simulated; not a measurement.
{"formula": "BaLaAgSe2S", "space_group": "Cmcm", "property": "point defect", "of": {"defect": "K on Ba's site"}, "method": {"name": "HSE06 supercell at one k-point, with the atoms held where r²SCAN+rVV10 left them after a search in PBEsol, and corrected for its size", "program": "VASP 6.6.1, with our DFT code for the band gap and the permittivities, and pydefect 0.10.1 for the correction"}, "notes": ["Charges from +1 to −1 were calculated, in a supercell of 48 atoms whose images lie 9.6 Å apart. There, at one mean-value k-point, away from Γ, VASP relaxed ten defect structures with PBEsol, and then, with r²SCAN+rVV10, the best at each charge that the defect held. A relaxation stops, often at its first step in the second functional, once it is predicted to gain under 4 meV more in the first or 8 meV in the second, and that gain is counted. One that runs out of steps may have up to 50 meV left. The size correction (after Kumagai and Oba) uses a static permittivity of 12.4 to 15.5 by axis.", "Only the nearest neighbours are listed, so longer bonds may be left out.", "The remaining notes are on the crystal's structure and ground state.", "r²SCAN+rVV10 puts Cu's and Ag's filled d levels too high, so such a compound's gap is typically 0.6 to 1.1 eV too narrow, and can close."], "caution": "Some of these results are doubtful; see the notes after them.", "values": {"host_band_gap_eV": 2.31, "stable_charges": [0, -1], "further_charges_may_be_stable": true, "transition_levels": [{"charges": "0/-1", "above_valence_band_eV": null, "below_conduction_band_eV": null}]}, "structure": {"cell": {"a": 4.343, "b": 14.02, "c": 10.804}, "sites": [["Ag", "4c", 0, 0.4732, 0.25], ["Ba", "4c", 0, 0.7399, 0.25], ["La", "4a", 0, 0, 0], ["Se", "8f", 0, 0.3567, 0.0588], ["S", "4c", 0, 0.0755, 0.25]], "relaxed_in": "r²SCAN+rVV10", "starting_structure": "a calculated one from the Open Quantum Materials Database"}, "ground_state": {"method": "r²SCAN+rVV10", "program": "our DFT code", "energy_above_hull_meV_per_atom": 0, "magnetic_order": "none"}, "notes_on_the_results": {"notes": ["VASP then ran HSE06 on two of the defect's structures and on the perfect cell, with the atoms held. Those are the states that were stable in r²SCAN or might become so, and the hybrid hasn't tested any other charge. The valence-band top is the perfect cell's highest level, moved by r²SCAN's step from its k-point to the true top, and the gap of 2.3 eV is HSE06's by our DFT code.", "As the Fermi level rises through the gap, the defect's charge goes from 0 to −1. (0/−1) isn't settled: at a charge of 0, the search for a trapped hole found only one that has at most a quarter of its orbital on any one atom, and whose depth this method can't give. Such a carrier can still be a small polaron that one atom shares with its neighbours. By r²SCAN or r²SCAN+rVV10, with the self-interaction taken out, most that we examined had over two thirds of their orbital on seven atoms. It isn't known whether the defect can turn positive.", "Counting from the valence-band top, the study from r²SCAN+rVV10's energies, in the same gap, has (0/−1) not settled.", "At a charge of −1, it has 2 S at 3.22 Å, 6 Se at 3.47 to 3.65 Å and 3 Ag at 3.77 to 3.92 Å, where Ba had 2 S at 3.17 Å, 6 Se at 3.41 to 3.60 Å and 3 Ag at 3.74 to 3.93 Å.", "Much of the conduction-band bottom lies on La, whose 4f levels r²SCAN+rVV10 misplaces, so the defect's levels are less sure than usual.", "These further numbers aren't settled. By HSE06's own states, at 0 and −1, (0/−1) lies 0.00 eV inside the valence band. The energy of a hole in a wide orbital depends on the cell. At its one k-point, the perfect crystal's highest filled level lies 0.25 eV below the valence-band top, and the hole gains up to 0.10 eV by exchange with itself."], "on_the_method": {"known_error": "Only two deep acceptors' levels were checked, which were 0.06 and 0.13 eV deeper than measured."}}, "run_times": {"this_property": ["Our DFT code, r²SCAN single point, 2 runs (12 atoms): 12 s (48 k-points) and 18 s (144 k-points) on 4 vCPUs (AMD EPYC).", "Our DFT code, r²SCAN single point with band energies (12 atoms, 48 k-points, bands at 52 k-points): 10 s on 16 vCPUs (AMD EPYC).", "Our DFT code, r²SCAN single point with band energies, 2 runs (12 atoms, 48 k-points): 13 s (bands at 16 k-points) and 14 s (bands at 8 k-points) on 4 vCPUs (AMD EPYC).", "Our DFT code, HSE06 single point with band energies (12 atoms, 48 k-points, bands at 2 k-points): 4.6 min on 16 vCPUs (Intel Xeon).", "Our DFT code, r²SCAN single point with band energies (12 atoms, 81 k-points, bands at 4 k-points): 21 s on 4 vCPUs (Intel Xeon).", "Our DFT code, r²SCAN DFPT Γ-point phonons, permittivity and Born charges with their ground state (12 atoms, 48 k-points, further k-points of its own for the field's response): 55 s on 16 vCPUs (AMD EPYC).", "pydefect, finite-size charge corrections, 17 runs: 2 to 3 s each on 4 vCPUs, summing to 37 s.", "Its runs, timed or not, include those on the perfect crystal, and the semilocal search for the defect's structures."]}}